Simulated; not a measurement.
{"formula": "LiCu3MnTe4", "space_group": "P-43m", "property": "magnetic ground state among collinear orders", "method": {"name": "r²SCAN", "program": "dft", "known_error": "On metals of V to Ni other than oxides and halides in our tests, it told rightly whether a magnet has a net moment or is an antiferromagnet in 82 of 96, made strong magnets' net moments 14% too large on average, and gave moments to 13 of 22 that have no magnetic order. Its competing phases and elements may have used any of our builds. Put on one zero, their energies agreed within 0.13 meV per atom in nine of ten, but about one magnetic run in fifty ended in another state."}, "notes": ["The moments are spins alone, and a site's is that within a sphere whose radius is about 0.4 of its atom's shortest bond.", "The values with spin–orbit coupling rest on a further run, with no atom moved and the spins started along c. All the others leave it out.", "The polarisation is averaged over about 0.1 eV.", "Moments that are too large can reverse the polarisation's sign, as they do in iron.", "In our tests r²SCAN made most magnetic metals' net moments too large, a few by over half. A weak moment can be several times too large, and even a large one may not be real."], "caution": "Some of these results are doubtful; see the notes after them.", "values": {"magnetic_order": "ferromagnetic", "kind_of_order_is_decided_in_this_method": true, "net_moment_μB_per_formula_unit": 3.06, "magnetisation_T": 0.16, "site_moments_μB": {"Cu": -0.13, "Mn": 3.86, "Te": -0.09}, "spin_polarisation_at_fermi_level_percent": 58, "with_spin_orbit": {"sizes_of_spin_moments_μB": {"Mn": 3.88}, "net_spin_moment_μB_per_formula_unit": 3.32}, "without_it_on_the_same_k_points": {"sizes_of_spin_moments_μB": {"Mn": 3.87}, "net_spin_moment_μB_per_formula_unit": 3.22}, "list_of_orders": [{"order": "parallel spins", "energy_meV_per_magnetic_atom": 0}, {"order": "spins opposed in 1/6 of the Mn–Mn pairs at 6.06 Å", "energy_meV_per_magnetic_atom": 19.2}, {"order": "spins opposed in all of the Mn–Mn pairs at 6.06 Å", "energy_meV_per_magnetic_atom": 38}, {"order": "spins opposed in 1/3 of the Mn–Mn pairs at 6.06 Å", "energy_meV_per_magnetic_atom": 44}]}, "structure": {"cell": {"a": 6.063}, "sites": [["Li", "1a", 0, 0, 0], ["Cu", "3c", 0, 0.5, 0.5], ["Mn", "1b", 0.5, 0.5, 0.5], ["Te", "4e", 0.2519, 0.2519, 0.2519]], "relaxed_in": "r²SCAN", "starting_structure": "a calculated one from the Open Quantum Materials Database"}, "ground_state": {"method": "r²SCAN", "program": "dft", "energy_above_hull_meV_per_atom": 58}, "notes_on_the_results": {"notes": ["By their coarse meshes of k-points, the list's energies can be several meV off.", "This is the lowest state found from nine collinear starts. The list's distances and energies, per Mn, are from rougher runs with fewer k-points, on the structure relaxed from parallel spins. With the two compared states relaxed and with the full k-points, the best other state of short period (spins opposed in 1/3 of the pairs at 6.06 Å) lies 47 meV per Mn higher. An order that turns over less often, as with two layers up and two down, or unevenly, as with one spin in four, lies closer to parallel spins, at +17.6 meV per Mn with the full k-points, but isn't counted as the best other state. The list leaves out further states, from +97 up.", "The minority spin has a gap of 1.81 eV, with the Fermi level within 0.05 eV of its lower edge."]}}